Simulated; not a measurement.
{"formula": "CaLa5Sb6", "space_group": "C2/m", "property": "electric field gradients and quadrupole couplings", "method": {"name": "r²SCAN+rVV10", "program": "dft", "known_error": "In our tests on 74 crystals, 83 quadrupole couplings of various elements lay typically 10% from the measured ones, and within 25% four times in five, though small ones can be far off."}, "notes": ["The gradients are for atoms at rest. Vzz is the tensor's principal value of largest size. A coupling is the size of eQVzz/h, for the isotope's tabulated quadrupole moment Q (Stone, IAEA, INDC(NDS)-0833, 2021). A site's number counts its element's sites in the structure's order.", "Spin–orbit coupling is left out, which can move the gradients at and beside Sb. In our tests it moved some heavy elements' by next to nothing, and Bi's in Bi₂Se₃ by over half."], "caution": "Some of these results are doubtful; see the notes after them.", "values": {"sites": {"Ca": {"Vzz_1e21_V_per_m2": 0.06, "asymmetry": 0.39, "isotope": "43Ca", "quadrupole_coupling_size_MHz": 0.061, "highest_NQR_line_MHz": 0.013}, "La1": {"Vzz_1e21_V_per_m2": -0.86, "asymmetry": 0.92, "isotope": "139La", "quadrupole_coupling_size_MHz": 4.26, "highest_NQR_line_MHz": 0.829}, "La2": {"Vzz_1e21_V_per_m2": -0.38, "asymmetry": 0.14, "isotope": "139La", "quadrupole_coupling_size_MHz": 1.9, "highest_NQR_line_MHz": 0.406}, "La3": {"Vzz_1e21_V_per_m2": 0.68, "asymmetry": 0.14, "isotope": "139La", "quadrupole_coupling_size_MHz": 3.39, "highest_NQR_line_MHz": 0.725}, "Sb1": {"Vzz_1e21_V_per_m2": -0.93, "asymmetry": 0.96, "Vzz_axis": "along b", "isotope": "121Sb", "quadrupole_coupling_size_MHz": 12.2, "highest_NQR_line_MHz": 3.25}, "Sb2": {"Vzz_1e21_V_per_m2": 0.93, "asymmetry": 0.45, "Vzz_axis": "at 77° to its shortest bond (to La)", "isotope": "121Sb", "quadrupole_coupling_size_MHz": 12.2, "highest_NQR_line_MHz": 3.52}}}, "structure": {"cell": {"a": 7.978, "b": 13.806, "c": 7.98, "beta": 109.52}, "sites": [["Ca", "2a", 0, 0, 0], ["La", "2d", 0, 0.5, 0.5], ["La", "4g", 0, 0.3332, 0], ["La", "4h", 0, 0.1665, 0.5], ["Sb", "4i", 0.2504, 0, 0.7498], ["Sb", "8j", 0.25, 0.3331, 0.7507]], "relaxed_in": "r²SCAN+rVV10", "starting_structure": "a calculated one from the Alexandria database"}, "ground_state": {"method": "r²SCAN+rVV10", "program": "dft", "energy_above_hull_meV_per_atom": 41, "magnetic_order": "none"}, "notes_on_the_results": {"notes": ["At Sb1, a coarser mesh of k-points changes the gradient by 10%.", "At Sb2, a coarser mesh of k-points changes the gradient by 12%.", "By Löwdin's projections, Sb1's p orbital along the axis of Vzz holds 1.30 electrons, and the two across it 1.31 each on average; Sb2's p orbital along the axis of Vzz holds 1.33 electrons, and the two across it 1.30 each on average. These counts move charge from anions to cations, so they compare only between sites with like neighbours, and to about 0.03 electron. In our tests an imbalance of under 0.2 electron followed the gradient poorly.", "At Ca, La1, La2 and La3, a coarser mesh of k-points may change the gradient by up to a quarter, or by 0.04 × 10²¹ V/m² where it is small.", "Where the asymmetry is near 1, Vzz's sign and axis say little."]}, "run_times": {"this_property": ["r²SCAN+rVV10 single point with electric field gradients, 2 runs (12 atoms): 18 s (240 k-points) and 34 s (8×8×8 k-mesh) on 16 vCPUs (AMD EPYC).", "r²SCAN+rVV10 single point (12 atoms, 240 k-points): 31 s on 16 vCPUs (AMD EPYC).", "Together these used 22 vCPU-minutes."]}}